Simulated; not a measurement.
{"formula": "Cs2AuF4", "space_group": "P4/mmm", "property": "effective masses", "method": {"name": "r²SCAN without spin–orbit coupling or phonons, as the bare bands' conductivity masses, averaged over each edge's carriers at 300 K", "program": "The DFT code and BoltzTraP2 26.3.1"}, "notes": ["A carrier's mass is the harmonic mean over directions.", "The distance to the next band is the least at one k-point, among the states within 0.1 eV of the edge.", "Spin–orbit coupling on its heavy atoms can change the masses markedly.", "The moments are held in their order, which a real crystal may have lost at 300 K. Another order, even of nearly the same energy, can halve or double a heavy mass.", "Values are capped at 50 mₑ. A heavier mass is only rough, and the interpolation's noise can make it far too light.", "The remaining notes are on the crystal's structure and ground state.", "r²SCAN can choose the wrong magnetic order, or give one to a crystal that really has none."], "caution": "Some of these results are doubtful; see the notes after them.", "values": {"electron_mass_mₑ": "over 50", "electron_masses_by_direction_mₑ": {"in the ab plane": "over 50", "along c": "over 50"}, "electron_density_of_states_mass_mₑ": 19, "effective_density_of_conduction_states_at_300_K_per_cm3": 2.1e+21, "distance_to_the_next_conduction_band_of_its_spin_eV": 1.42, "hole_mass_mₑ": "over 50", "hole_masses_by_direction_mₑ": {"in the ab plane": "over 50", "along c": "over 50"}, "hole_density_of_states_mass_mₑ": 30, "effective_density_of_valence_states_at_300_K_per_cm3": 4.1e+21, "distance_to_the_next_valence_band_of_its_spin_eV": 1.63}, "structure": {"cell": {"a": 6.752, "c": 3.904}, "sites": [["Cs", "2e", 0, 0.5, 0.5], ["Au", "1a", 0, 0, 0], ["F", "4j", 0.2191, 0.2191, 0]], "relaxed_in": "r²SCAN", "starting_structure": "a calculated one from the Alexandria database"}, "ground_state": {"method": "r²SCAN", "program": "dft", "energy_above_hull_meV_per_atom": 39, "magnetic_order": "antiferromagnetic"}, "notes_on_the_results": {"notes": ["Electrons: 92 mₑ in the ab plane and 230 along c, with a harmonic mean of 120. Their density-of-states mass, with all bands and valleys, is 18.9 mₑ. At the edge's own wavevector, the next band of its spin lies 1.42 eV higher. Among the states within 0.1 eV of the edge, that vertical distance is no smaller.", "Holes: 120 mₑ in the ab plane and 340 along c, with a harmonic mean of 160. Their density-of-states mass, with all bands and valleys, is 29.9 mₑ. At the edge's own wavevector, the next band of its spin lies 1.63 eV lower. Among the states within 0.1 eV of the edge, that vertical distance is no smaller.", "The gap of these bands, 1.41 eV, is well under HSE06's, 2.90, so their edges may be other states than the real ones, or have other shapes.", "The magnetic cell is twice as large as the crystal's primitive cell. That folds the bands, so the next band can be the same one, brought from another wavevector.", "The remaining notes are on the crystal's structure and ground state.", "Learned potentials relaxed some other structures of this formula and put them higher, and DFT didn't calculate them, so one may still be lower.", "Without a U, the gap in r²SCAN of a compound with moments on an open d shell can be several times too narrow."], "on_the_method": {"known_error": "We have no test on magnets or on bands as narrow as its electrons' and holes', whose masses depend strongly on the functional, and whose real carriers often hop as small polarons."}}, "run_times": {"this_property": ["r²SCAN single point with band energies, 4 runs (14 atoms, 5×5×5 k-mesh, spin-polarised): from 13 s (bands at 23 k-points) to 96 s (bands at 320 k-points) on 16 vCPUs (Intel Xeon), summing to 3.1 min.", "r²SCAN single point with band energies (14 atoms, 5×5×5 k-mesh, bands at 1 k-point, spin-polarised): 45 s on 4 vCPUs (Intel Xeon).", "BoltzTraP2, band interpolation and Boltzmann transport (14 atoms, 4 bands, 23 irreducible k-points): 3 s on 4 vCPUs (AMD EPYC).", "Together these used 53 vCPU-minutes."]}}